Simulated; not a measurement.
{"molecule": "SO2Cl2", "what": "The cross section and rate for the ionisation of sulfuryl chloride by electrons, with its polarisability, in the gas", "formula": "Cl2O2S", "about": "Each species is calculated as one molecule in vacuum, in its lowest form found. Molecules are chosen to fill series, and some have never been made.", "series": ["The ions of MO2Cl2, in the gas", "The ions of SO2X2, in the gas", "The ions of SOₙCl2, in the gas", "The ions of SO2Clₙ, in the gas"], "method": {"structure": "The lowest form found of the neutral, a singlet, from starts that the learned potential OrbMol-v2 proposed. It was relaxed in ωB97X-D3(BJ), in PySCF.", "cross_section": "The binary-encounter-Bethe (BEB) model of Kim and Rudd (Phys. Rev. A 50, 3954), a formula with no fitted constant, on the binding and kinetic energies of Hartree–Fock orbitals from PySCF 2.15.1. Those are in def2-TZVP. The level with the largest share (92%) of the orbital that ωB97X-D3(BJ)'s ion lacks is moved to ωB97M-V's vertical ionisation energy, as is any that lies above that, and the others keep Hartree–Fock's energies, which are often too deep. The rates depend strongly on those levels, so they're rougher than the peak. It's the total over all the ions that a collision gives, but leaves out excitation followed by autoionisation. Orbitals of like energies are listed together. Atoms beyond Ne have that basis uncontracted, and SBKJC core potentials, after Huo and Kim (Chem. Phys. Lett. 319, 576). Ionisation from those cores is left out.", "on_G₀W₀'s_levels": "The same sum, on ωB97X-D3(BJ)'s orbitals in that basis, with their binding energies from PySCF's G₀W₀ (density-fitted, by analytic continuation), and with no level moved. Each estimates a band of the photoelectron spectrum, without spin–orbit coupling, though beyond about 20 eV a real band often breaks up into satellites. Levels that DFT puts deeper than 40 eV only keep DFT's energies, and are marked so. A level's make-up is Löwdin's, in the free atoms' orbitals.", "dipole_and_polarisability": "ωB97M-V without its VV10 term, in PySCF, with all electrons in x2c-TZVPPall and diffuse functions. The polarisability is the electronic part alone, from the dipole in small static fields."}, "checks_against_measurements": ["On 13 measured peak cross sections of main-group molecules (etchants, CO2 and halides of Si, Ga, Ge and Sn), BEB on Hartree–Fock's levels is off by a mean of 1.54 Å² (20.6%), and it misses the limits that were set beforehand (20% in values, 50% in their differences, and 85% of those with the right sign). Its mean signed error is -9.8%, and its largest is 3.71 Å². Its differences between related molecules are 38% off, and 10 of the 11 that are clearly not zero have the right sign. On those 13, BEB on G₀W₀'s levels is off by 22.7%, and misses the limits too. On 7 more (alcohols, oxides of nitrogen and C2H2), which are too few to judge, the two are off by 12.5% and 20.6%, or 16.1% and 19.5% with a rough value for SiMe4.", "The rates, and the cross sections away from the peak, aren't checked.", "On 240 measured photoelectron bands up to 20 eV, of 50 small closed-shell molecules with no metal (matched in order), G₀W₀ is off by a mean of 0.24 eV (1.6%) and at most 1.0 eV, which passes the limit of 3% that was set beforehand. On 58 measured first bands of closed shells, many with heavy atoms, G₀W₀ is off by a mean of 0.15 eV (1.3%) and at most 0.5 eV, which passes the limit of 3% that was set beforehand. Radicals' aren't checked.", "On 16 measured polarisabilities (of hydrides, halides, three metallocenes and OsO4), ωB97M-V is off by a mean of 0.31 Å³ (3.6%), which passes the limit of 6% that was set beforehand, as do its trends. It had no case like this one, so this counts as unchecked."], "vertical_ionisation_energy_eV": {"ωB97M-V": 12.34, "PBE0-D3(BJ)": 12.04, "r²SCAN-D4": 11.73, "B2GP-PLYP-D3(BJ)": 12.48, "CCSD(T)": 12.39}, "Hartree–Fock_orbitals_[binding_eV,kinetic_eV,electrons]": [[13.6, 29.2, 2], [13.7, 37.1, 2], [13.7, 45.0, 2, "moved to the ionisation energy"], [14.3, 42.7, 2], [15.0, 32.7, 2], [15.7, 45.0, 4], [16.0, 47.6, 2], [19.2, 58.4, 2], [20.0, 44.8, 2], [20.3, 31.3, 2], [23.9, 41.4, 2], [31.6, 15.4, 2], [32.8, 21.5, 2], [38.6, 72.3, 2], [41.8, 51.4, 2], [560.9, 794.5, 4]], "BEB_cross_section_Å²": {"15 eV": 0.376, "20 eV": 2.21, "30 eV": 5.55, "50 eV": 8.8, "70 eV": 9.84, "100 eV": 9.97, "200 eV": 8.31, "500 eV": 5.05, "1000 eV": 3.1}, "its_peak": {"eV": 88, "Å²": 10.0}, "BEB_rate_coefficient_for_Maxwellian_electrons_m³_per_s": {"kT = 2 eV": {"value": 6.2e-17, "with_the_methods'_highest_and_lowest_ionisation_energies": [6e-17, 7.2e-17]}, "kT = 3 eV": {"value": 8.2e-16, "with_the_methods'_highest_and_lowest_ionisation_energies": [8.1e-16, 8.9e-16]}, "kT = 5 eV": {"value": 7.8e-15, "with_the_methods'_highest_and_lowest_ionisation_energies": [7.7e-15, 8.1e-15]}, "kT = 10 eV": {"value": 5.3e-14, "with_the_methods'_highest_and_lowest_ionisation_energies": [5.3e-14, 5.4e-14]}}, "on_G₀W₀'s_levels": {"G₀W₀_levels_[binding_eV,kinetic_eV,electrons,make-up]": [[12.5, 51.5, 2, "58% O 2p, 41% Cl 3p"], [12.6, 42.0, 2, "63% Cl 3p, 37% O 2p"], [12.7, 31.9, 2, "87% Cl 3p"], [13.4, 41.9, 2, "57% Cl 3p, 39% O 2p"], [14.0, 40.3, 2, "59% Cl 3p, 37% O 2p"], [14.4, 40.6, 4, "52% Cl 3p, 44% O 2p"], [14.5, 44.5, 2, "59% O 2p, 37% Cl 3p"], [17.2, 58.9, 2, "62% O 2p, 20% O 2s"], [18.0, 48.3, 2, "48% O 2p"], [18.6, 29.3, 2, "33% S 3p, 30% Cl 3p"], [21.3, 39.5, 2, "26% Cl 3s, 20% O 2s"], [27.2, 15.5, 2, "83% Cl 3s"], [28.1, 23.4, 2, "64% Cl 3s"], [32.8, 73.0, 2, "66% O 2s, 27% S 3p"], [35.9, 48.2, 2, "47% O 2s, 34% S 3s"], [524.3, 793.8, 4, "100% O 1s", "DFT's"]], "BEB_cross_section_Å²": {"15 eV": 0.709, "20 eV": 3.02, "30 eV": 6.78, "50 eV": 10.3, "70 eV": 11.4, "100 eV": 11.4, "200 eV": 9.36, "500 eV": 5.63, "1000 eV": 3.44}, "its_peak": {"eV": 84, "Å²": 11.5}, "BEB_rate_coefficient_for_Maxwellian_electrons_m³_per_s": {"kT = 2 eV": 9.6e-17, "kT = 3 eV": 1.2e-15, "kT = 5 eV": 1e-14, "kT = 10 eV": 6.5e-14}, "agreement": "Its first level, at 12.49 eV, is 1% above ωB97M-V's vertical ionisation energy. Its peak is 15% above that on Hartree–Fock's levels, and its rate at kT = 3 eV is 43% above theirs."}, "in_ωB97M-V": {"dipole_moment_D": 1.98, "mean_polarisability_Å³": 8.42}, "atoms_in_ωB97X-D3(BJ)_Å": "S 0.000 0.000 0.000; O 0.938 -0.885 -0.583; O 0.253 1.380 0.189; Cl -0.551 -0.769 1.767; Cl -1.720 -0.174 -1.015", "run_times": ["ωB97X-D3(BJ) relaxations of a neutral species, with its vibrations, and its single points in four functionals and with spin–orbit coupling, and its ions at that structure, its Hartree–Fock orbitals and its dipole in small fields, in PySCF (5 atoms): 295 s on 4 vCPUs (AMD EPYC).", "ωB97X-D3(BJ) single points of a neutral and its cation, with the neutral's Hartree–Fock orbitals and G0W0 levels, in PySCF (5 atoms): 54 s on 4 vCPUs (AMD EPYC)."]}